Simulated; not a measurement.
{"formula": "La2Pd2Sn", "space_group": "P4/mbm", "property": "orbital make-up of the electronic states", "method": {"name": "r²SCAN, with Löwdin's projections of the states", "program": "our DFT code", "known_error": "In our tests on 61 crystals, our DFT code and VASP agreed within 0.05 eV on a centre and 1 point on a share nine times in ten, but another choice of orbitals often changes a share by 10 to 60% of itself, and typically moves a centre by 0.1 eV, or by 0.3 for an early metal's d and 0.7 for a metal's p."}, "notes": ["Our DFT code projects the states on free atoms' orbitals, made orthogonal by Löwdin's method, and our own script averages over energy, so counts and shares are approximate.", "A shell's centre is the mean energy of the middle 80% of its filled states, over all its element's atoms, and its marks are the means around their 10% and 90% points. Its count includes its share of the bonds, so a formally empty shell has one too.", "Energies are from the Fermi level, and states are counted down to −12 eV, or −17 for La 5d, Sn 5s and Sn 5p. A shell may have gaps between its marks, so its centre is a mean and needn't be a level. Weight in a distant band can pull a mark far out, and the centre too.", "Densities of states are of both spins, and are converged to about 5%, except beside narrow peaks and in dips. Those at the Fermi level are averaged over about 0.1 eV, so beside a steep edge they take in its tail.", "The rest of the states lies in shells that aren't named, such as most elements' outer s, or in no orbital, as between the atoms. Most metals' empty p shells aren't projected on, so their neighbours' counts and shares take in part of that weight.", "The d shell of La is wide enough to take in part of the neighbours' states, so its weight in the filled states and at the Fermi level can be too high.", "The f shell of La is empty in the free atom, so its count is mixed in from other states, and its weight in the filled states and at the Fermi level depends much on the projection.", "These states are calculated without spin–orbit coupling, which would split Sn 5p."], "values": {"filled_shells": {"La 5d": {"electrons_per_atom": 2.1, "centre_eV": -2.44, "lower_mark_eV": -5.1, "upper_mark_eV": -0.4}, "La 4f": {"electrons_per_atom": 0.2, "centre_eV": -2.01, "lower_mark_eV": -3.9, "upper_mark_eV": -0.2}, "Pd 4d": {"electrons_per_atom": 9.2, "centre_eV": -3.34, "lower_mark_eV": -4.1, "upper_mark_eV": -2.3}, "Sn 5s": {"electrons_per_atom": 1.4, "centre_eV": -7.32, "lower_mark_eV": -8.0, "upper_mark_eV": -3.6}, "Sn 5p": {"electrons_per_atom": 2.8, "centre_eV": -2.16, "lower_mark_eV": -4.0, "upper_mark_eV": -0.5}}, "states_at_the_fermi_level_per_eV_per_atom": 0.52, "mean_states_per_eV_per_atom_in_ranges_from_the_fermi_level": {"−1.5 to 0 eV": 0.5, "−0.3 to 0 eV": 0.47, "0 to 0.3 eV": 0.67, "0 to 1.5 eV": 0.66}, "shares_at_the_fermi_level_percent": {"La 5d": 50, "Sn 5p": 16, "Pd 4d": 9, "La 4f": 6, "Sn 5s": 1, "the rest": 18}, "states_at_the_fermi_level_per_eV_per_atom_of_its_element": {"La 5d": 0.64, "La 4f": 0.084, "Pd 4d": 0.11, "Sn 5s": 0.031, "Sn 5p": 0.42}}, "structure": {"cell": {"a": 7.899, "c": 3.972}, "sites": [["La", "4g", 0.1796, 0.6796, 0], ["Pd", "4h", 0.374, 0.874, 0.5], ["Sn", "2b", 0, 0, 0.5]], "relaxed_in": "r²SCAN", "starting_structure": "a calculated one from the Open Quantum Materials Database"}, "ground_state": {"method": "r²SCAN", "program": "our DFT code", "energy_above_hull_meV_per_atom": 0, "magnetic_order": "none"}, "notes_on_the_results": {"notes": ["Within 1.5 eV of the Fermi level the density of states, per eV and atom and averaged over about 0.1 eV, is highest (1.05) at the upper end of that range. Within 1.5 eV of the Fermi level it is lowest (0.43) at +0.85 eV."]}, "run_times": {"this_property": ["Our DFT code, r²SCAN single point with density of states (10 atoms, 225 k-points, 1,377-point k-mesh for the density of states): 23 s on 16 vCPUs (AMD EPYC)."]}}